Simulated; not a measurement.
{"formula": "CaPd2Al3", "space_group": "P6/mmm", "property": "relaxed structure and formation energy", "method": {"name": "r²SCAN", "program": "dft", "known_error": "On alloys and other crystals with few anions or none in our tests, it missed measured formation enthalpies by 0.05 eV per atom and volumes by 1.5% on average. Its competing phases and elements may have used any of our builds. Put on one zero, their energies agreed within 0.13 meV per atom in nine of ten, but about one magnetic run in fifty ended in another state."}, "notes": ["A learned potential took the relaxation's first steps, and DFT finished it. No distortion of lower symmetry was looked for, except any that an order of spins or orbitals brings, so the crystal may be unstable against one.", "The hull is built from a list of measured and predicted phases of these elements, in the same method. Most of those were relaxed by a learned potential and then loosely by DFT, which in a few left the potential's cell as it was.", "In our tests the cohesive energies of 22 transition metals missed by 0.4 eV per atom on average, and a compound carries its elements' errors in proportion.", "The states at the Fermi level are averaged over about 0.1 eV.", "A crystal with this formula and space group has been made, but this one began from another, predicted structure, and needn't have the same arrangement of atoms.", "The formation energy is relative to fcc Ca, fcc Pd (ferromagnetic in r²SCAN, unlike the real metal; the moments lower that metal by about 10 meV per Pd atom) and fcc Al."], "structure": {"cell": {"a": 5.457, "c": 4.165}, "sites": [["Ca", "1a", 0, 0, 0], ["Pd", "2c", "1/3", "2/3", 0], ["Al", "3g", 0.5, 0, 0.5]], "relaxed_in": "r²SCAN", "before_relaxation": {"source": "a calculated one from the Alexandria database", "space_group": "P6/mmm", "cell": {"a": 5.525, "c": 4.147}, "sites": [["Ca", "1a", 0, 0, 0], ["Pd", "2c", "1/3", "2/3", 0], ["Al", "3g", 0.5, 0, 0.5]]}}, "values": {"formation_energy_eV_per_atom": -0.759, "energy_above_hull_meV_per_atom": 49, "cohesive_energy_eV_per_atom": 4.27, "band_gap_eV": 0.0, "states_at_fermi_level_per_eV_per_atom": 0.51, "unenhanced_sommerfeld_coefficient_mJ_per_K2_per_mol_of_atoms": 1.2, "density_g_per_cm3": 5.16, "volume_Å3_per_atom": 17.9, "magnetic_order": "none", "dimensions_of_bonding": 3, "is_polar": false, "nearest_neighbours_Å": {"Pd–Al": 2.61, "Ca–Pd": 3.15}, "neighbours": {"Ca": "6 Pd at 3.15 Å and 12 Al at 3.43 Å", "Pd": "6 Al at 2.61 Å, 3 Ca at 3.15 Å and 3 Pd at 3.15 Å", "Al": "4 Pd at 2.61 Å, 4 Al at 2.73 Å and 4 Ca at 3.43 Å [icosahedron]"}, "lowest_mixture_of_other_formulas": [{"formula": "CaPdAl2", "space_group": "Cmcm", "share_of_atoms": 0.667, "formation_energy_eV_per_atom": -0.702, "structure_is_by_analogy": true}, {"formula": "PdAl", "space_group": "P2_13", "share_of_atoms": 0.333, "formation_energy_eV_per_atom": -0.926, "structure_is_from": "the Materials Project"}], "energy_above_that_mixture_meV_per_atom": 18}, "notes_on_the_results": {"notes": ["The crystal lies 49 meV per atom above another structure of this formula, a measured one (COD 1552428) in space group P6/mmm too but with its atoms arranged differently. That structure has a formation energy of −0.808 eV per atom and 17.8 Å³ per atom, and is listed with 18 atoms in its primitive cell. On its own mesh of k-points, that structure's gap is zero in r²SCAN.", "No lower state came from starting with parallel or opposed spins."]}, "run_times": {"relaxation_and_ground_state": ["The learned potential PET-MAD, first guess at the structure, which DFT may not use (6 atoms): 17 s on 4 vCPUs (AMD EPYC).", "r²SCAN single point, 12 runs: from 4 s (6 atoms, 441 k-points, light settings) to 14 s (12 atoms, 245 k-points, spin-polarised, light settings) on 4 vCPUs (Intel Xeon), summing to 97 s.", "r²SCAN single point, 2 runs (12 atoms, spin-polarised, light settings): 4 s (240 k-points) and 10 s (216 k-points) on 16 vCPUs.", "r²SCAN relaxation (6 atoms, 441 k-points, 5 steps): 9 s on 4 vCPUs (Intel Xeon).", "r²SCAN relaxation (6 atoms, 972 k-points, 4 steps): 6 s on 16 vCPUs (Intel Xeon).", "r²SCAN single point with band energies (6 atoms, 490 k-points, bands at 171 k-points): 11 s on 4 vCPUs (Intel Xeon).", "Together these used 14 vCPU-minutes."]}}